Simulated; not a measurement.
{"material": "amorphous SiO₂/largely crystalline HfO₂ with an oxide layer of 75% Yb and 25% Be", "family": "dipole layers between amorphous silica and largely crystalline hafnia", "design": {"dopant": "Be", "codopant": "Yb", "share": 75}, "added_cations_1e14_per_cm2": {"Be": 1.81, "Yb": 5.44}, "method": "Learned potentials made this structure. NEP89 quenched the two films, and PET-MAD relaxed them, and then, with every mass set to 25 u, melted the middle of the stack at 5000 K, held it at 3200 K for 4.5 ps, cooled it to 1400 K in 9 ps and then to 100 K, and relaxed it. r²SCAN in VASP at 420 eV (PAW, Γ point, dipole correction) then relaxed it for up to 12 steps, towards 0.12 eV/Å. Atoms tagged 0 stayed where the potentials put them, and those tagged 2 moved as one body. A threshold shift is the vacuum step of a blank, which is the same stack with a layer of HfO₂, less this stack's. The learned potential is poor for open 4f shells, so it melted Lu in place of Yb, and only the DFT relaxation tells the two apart. There Yb is trivalent, with its 4f electrons held in the core, so their levels are left out of the gap. Our DFT code has no PAW file of Eu, Gd or Yb with 4f in the core, so VASP calculated these cells. The undoped ones are our DFT code's.", "check_against_measurements": "This method missed its check: for six elements, differences between mean shifts were 0.32 V off, where 0.25 was allowed and predicting no change gives 0.44. That supports a large change's direction, and not its size. The other quantities are unchecked. No measured shift was compared for Be. No measured shift was compared for Yb.", "limits": "There is no silicon channel, gate metal or fixed charge, and the layer was put at the interface by hand. The potentials have no explicit long-range electrostatics. PET-MAD's energies favour large dipoles more than r²SCAN's do, so it probably exaggerates differences between layers. The slab's free faces can set its gap. The melt's height is fixed by an assumed volume for each oxide, which the added thickness mostly repeats.", "note": "This is one small glass. Its step scatters from glass to glass by 0.6 to 1.2 V, depending on the layer, so only the mean of many is a prediction. A state's shares are of its weight inside VASP's PAW spheres, and another division would give other shares.", "zero_of_the_shifts": "The blank only adds HfO₂ to HfO₂, which should shift nothing, yet its vacuum step lies 0.26 ± 0.05 V from that of the stack with no layer, for an unknown cause. So the zero of these shifts is unsure by about that much, and those from the blank were mostly more negative than the measured ones.", "threshold_shift_of_all_cells_V": {"mean": -0.31, "standard_error": 0.082, "cells": 125, "mean_from_the_stack_with_no_layer": -0.051}, "r2SCAN": {"vacuum_step_hafnia_less_silica_eV": -1.333, "slab_gap_eV": 4.374, "highest_filled_state_shares": {"O": 0.88, "Si": 0.0, "Hf": 0.07, "Yb": 0.06, "Be": 0.0}, "lowest_empty_state_shares": {"O": 0.15, "Si": 0.0, "Hf": 0.84, "Yb": 0.01, "Be": 0.0}, "threshold_shift_V": -0.591, "largest_force_left_eV_per_angstrom": 0.227, "dopants": {"Be": {"effective_coordination_number": 2.96, "oxygen_bond_angstrom": 1.556, "share_of_its_oxygens_on_Si": 0.5, "share_of_its_oxygens_on_Hf": 0.67}, "Yb": {"effective_coordination_number": 5.13, "oxygen_bond_angstrom": 2.197, "share_of_its_oxygens_on_Si": 0.16, "share_of_its_oxygens_on_Hf": 0.84}}, "Si_O_Si_bridges": 44, "oxygens_on_one_Si": 8, "O_O_bonds": 0}, "structure_from_the_learned_potentials": {"cell_angstrom": [10.5, 10.5, 29.0], "elements": "O O O O O Si O Si O O O O Si O Si O Si O Si O O O O Si O Si Si Si O Si O O O Si O Si Si O Si Si O O Si O O Si O Si O O O O O O O Si Si O O O O Si O O O O O O Si O O Si O O O O Hf O Hf Hf Hf Hf O O O O O O O Hf O O O O O O Hf O Hf Hf O O O O O O Hf O O O O Hf O Hf O O O Hf O Hf O O O O Hf O O O O O Hf Hf Hf O O Hf Hf O O Hf O Hf Hf Hf O O Yb O Be O O O O O Yb Yb Yb Be O Yb O O Yb", "tags": "1110100010101001100111111110100100011111110100100011001110100000010000101121112222212122212111212212111121221121212122222211221222121111121121121111111111111111111", "positions_angstrom": [[3.897, 1.672, 10.394], [2.553, 7.699, 10.012], [5.099, 4.313, 12.493], [7.817, 4.798, 8.118], [1.317, 5.477, 10.61], [1.522, 1.25, 6.368], [5.402, 3.393, 7.861], [4.64, 0.647, 6.499], [3.528, 1.195, 12.888], [2.52, 8.545, 5.548], [4.17, 4.585, 9.919], [1.077, 5.396, 6.848], [4.43, 0.341, 9.575], [9.558, 6.74, 8.079], [8.636, 4.002, 6.962], [9.748, 0.981, 9.684], [2.114, 6.738, 11.209], [3.071, 0.876, 6.254], [10.462, 2.067, 8.721], [5.374, 9.824, 10.374], [1.208, 7.456, 12.316], [7.537, 6.675, 9.898], [1.258, 1.266, 11.548], [8.713, 4.309, 13.115], [7.738, 5.502, 12.474], [10.362, 8.366, 12.338], [4.826, 0.328, 13.294], [1.106, 8.886, 6.265], [9.103, 7.557, 11.756], [4.436, 5.568, 5.866], [0.708, 10.421, 5.805], [9.041, 0.913, 12.174], [4.964, 9.688, 5.865], [10.241, 6.297, 6.66], [1.336, 2.779, 5.762], [7.793, 1.321, 13.138], [3.875, 4.507, 11.51], [10.146, 4.102, 12.32], [2.792, 1.831, 11.602], [10.3, 0.608, 11.188], [9.164, 7.503, 16.245], [9.362, 4.98, 10.157], [2.011, 4.146, 6.394], [0.096, 9.536, 11.265], [1.316, 8.785, 7.892], [4.153, 4.334, 8.346], [0.585, 3.105, 9.851], [5.995, 3.208, 6.337], [0.04, 7.7, 5.882], [4.352, 5.691, 7.487], [10.092, 8.733, 13.86], [9.316, 2.918, 16.647], [7.597, 3.036, 6.231], [9.241, 5.176, 5.993], [2.934, 10.203, 9.409], [0.192, 4.35, 10.78], [7.707, 6.852, 11.49], [9.753, 3.099, 7.703], [6.363, 7.599, 11.999], [5.626, 4.54, 5.472], [3.855, 8.33, 7.786], [4.02, 8.399, 6.157], [4.667, 7.1, 5.42], [5.421, 1.825, 5.733], [1.115, 1.322, 7.913], [6.258, 0.928, 12.726], [2.792, 3.655, 7.748], [5.012, 0.698, 8.083], [2.661, 8.774, 8.809], [3.067, 4.83, 5.352], [2.67, 3.446, 11.798], [8.626, 5.834, 9.048], [4.269, 7.023, 14.916], [6.288, 2.393, 15.913], [2.296, 2.091, 23.646], [4.137, 5.045, 18.01], [4.088, 10.36, 19.4], [2.469, 8.626, 19.437], [7.545, 8.488, 23.219], [2.294, 5.902, 22.124], [0.545, 8.49, 23.222], [0.545, 3.238, 23.221], [7.546, 7.015, 21.831], [9.244, 0.545, 19.994], [0.544, 9.74, 21.637], [1.31, 6.249, 15.343], [0.546, 1.767, 21.832], [5.796, 7.343, 23.645], [0.546, 4.49, 21.639], [3.962, 8.928, 15.751], [9.293, 9.782, 23.593], [2.093, 9.227, 15.251], [9.446, 3.344, 19.562], [5.356, 8.701, 19.316], [9.294, 2.091, 23.645], [4.133, 2.047, 18.751], [4.046, 8.488, 23.223], [7.544, 1.766, 21.831], [0.525, 8.055, 15.47], [5.794, 5.902, 22.123], [3.571, 10.273, 17.419], [7.844, 2.947, 13.159], [5.769, 5.473, 19.989], [7.499, 7.802, 18.364], [2.295, 7.342, 23.648], [9.45, 8.638, 19.623], [5.794, 0.653, 22.121], [9.295, 7.341, 23.647], [5.929, 0.49, 20.05], [2.39, 5.626, 20.034], [4.043, 4.488, 21.64], [0.57, 9.899, 19.446], [7.544, 9.739, 21.636], [9.446, 7.164, 18.276], [4.043, 9.738, 21.638], [7.23, 3.064, 18.302], [2.292, 9.783, 23.596], [2.294, 0.653, 22.122], [0.545, 7.016, 21.832], [9.295, 0.654, 22.12], [5.795, 2.092, 23.646], [5.794, 4.534, 23.598], [6.053, 8.97, 16.139], [9.27, 5.854, 19.972], [7.545, 3.238, 23.222], [4.045, 1.766, 21.833], [0.396, 0.868, 17.985], [4.044, 7.015, 21.835], [7.543, 4.489, 21.638], [2.292, 4.533, 23.598], [7.5, 3.872, 16.239], [9.295, 5.902, 22.123], [7.356, 9.51, 19.478], [3.272, 7.495, 17.265], [2.155, 3.536, 16.157], [9.021, 1.791, 18.346], [3.816, 3.841, 19.506], [9.294, 4.532, 23.595], [2.227, 0.569, 20.024], [6.651, 0.459, 15.981], [5.795, 9.784, 23.595], [0.568, 4.583, 19.558], [7.607, 4.604, 19.466], [4.045, 3.238, 23.223], [7.925, 5.447, 17.617], [4.805, 0.287, 14.934], [4.107, 6.988, 19.304], [0.289, 5.543, 17.832], [5.476, 8.922, 11.601], [7.66, 0.25, 17.789], [3.414, 6.066, 11.944], [4.691, 9.282, 12.879], [1.921, 3.266, 19.006], [9.005, 4.624, 14.675], [2.366, 1.78, 17.459], [3.239, 5.569, 16.147], [5.511, 6.1, 13.446], [2.151, 8.252, 17.995], [8.003, 0.588, 14.576], [7.095, 7.174, 16.369], [0.655, 8.448, 17.644], [6.445, 5.399, 15.29], [0.263, 4.443, 15.974]]}, "structure_after_r2SCAN": {"cell_angstrom": [10.5, 10.5, 29.0], "elements": "O O O O O Si O Si O O O O Si O Si O Si O Si O O O O Si O Si Si Si O Si O O O Si O Si Si O Si Si O O Si O O Si O Si O O O O O O O Si Si O O O O Si O O O O O O Si O O Si O O O O Hf O Hf Hf Hf Hf O O O O O O O Hf O O O O O O Hf O Hf Hf O O O O O O Hf O O O O Hf O Hf O O O Hf O Hf O O O O Hf O O O O O Hf Hf Hf O O Hf Hf O O Hf O Hf Hf Hf O O Yb O Be O O O O O Yb Yb Yb Be O Yb O O Yb", "tags": "1110100010101001100111111110100100011111110100100011001110100000010000101121112222212122212111212212111121221121212122222211221222121111121121121111111111111111111", "positions_angstrom": [[3.921, 1.741, 10.324], [2.598, 7.747, 10.028], [5.218, 4.425, 12.488], [7.817, 4.798, 8.118], [1.41, 5.495, 10.415], [1.522, 1.25, 6.368], [5.402, 3.393, 7.861], [4.64, 0.647, 6.499], [3.739, 1.337, 12.846], [2.52, 8.545, 5.548], [4.248, 4.62, 9.913], [1.077, 5.396, 6.848], [4.431, 0.365, 9.585], [9.558, 6.74, 8.079], [8.636, 4.002, 6.962], [9.776, 1.017, 9.728], [2.134, 6.726, 11.152], [3.071, 0.876, 6.254], [10.462, 2.067, 8.721], [5.323, 9.896, 10.512], [1.118, 7.365, 12.214], [7.655, 6.772, 9.936], [1.39, 1.351, 11.575], [8.99, 4.523, 13.13], [7.948, 5.667, 12.474], [10.482, 8.514, 12.331], [5.118, 0.656, 13.317], [1.106, 8.886, 6.265], [9.032, 7.927, 11.924], [4.436, 5.568, 5.866], [0.708, 10.421, 5.805], [9.252, 1.054, 12.241], [4.964, 9.688, 5.865], [10.241, 6.297, 6.66], [1.336, 2.779, 5.762], [8.019, 1.544, 13.173], [3.978, 4.604, 11.516], [10.36, 4.259, 12.276], [2.909, 1.932, 11.594], [10.441, 0.692, 11.203], [9.676, 7.881, 16.245], [9.401, 4.978, 10.128], [2.011, 4.146, 6.394], [0.272, 9.62, 11.205], [1.316, 8.785, 7.892], [4.153, 4.334, 8.346], [0.637, 3.106, 9.821], [5.995, 3.208, 6.337], [0.04, 7.7, 5.882], [4.352, 5.691, 7.487], [10.498, 9.047, 13.83], [9.765, 3.29, 16.607], [7.597, 3.036, 6.231], [9.241, 5.176, 5.993], [2.948, 10.215, 9.39], [0.281, 4.395, 10.695], [7.788, 7.033, 11.517], [9.753, 3.099, 7.703], [6.383, 7.664, 12.026], [5.626, 4.54, 5.472], [3.855, 8.33, 7.786], [4.02, 8.399, 6.157], [4.667, 7.1, 5.42], [5.421, 1.825, 5.733], [1.115, 1.322, 7.913], [6.503, 1.215, 12.641], [2.792, 3.655, 7.748], [5.012, 0.698, 8.083], [2.661, 8.774, 8.809], [3.067, 4.83, 5.352], [2.779, 3.537, 11.805], [8.626, 5.834, 9.048], [4.614, 7.251, 14.799], [6.693, 2.769, 16.005], [2.874, 2.549, 23.594], [4.661, 5.511, 17.984], [4.657, 10.816, 19.345], [3.048, 9.113, 19.341], [8.124, 8.947, 23.167], [2.872, 6.36, 22.072], [1.123, 8.948, 23.17], [1.124, 3.696, 23.169], [8.124, 7.474, 21.779], [9.814, 0.997, 19.962], [1.123, 10.198, 21.585], [1.708, 6.665, 15.3], [1.124, 2.225, 21.78], [6.374, 7.802, 23.593], [1.124, 4.948, 21.587], [4.458, 9.196, 15.479], [9.871, 10.241, 23.54], [2.568, 9.597, 15.21], [10.03, 3.793, 19.458], [5.923, 9.147, 19.276], [9.872, 2.549, 23.593], [4.711, 2.524, 18.745], [4.624, 8.946, 23.17], [8.122, 2.224, 21.779], [0.979, 8.471, 15.44], [6.372, 6.36, 22.071], [4.19, 10.754, 17.38], [8.122, 3.168, 13.233], [6.339, 5.916, 19.943], [8.073, 8.222, 18.339], [2.873, 7.8, 23.596], [10.023, 9.093, 19.588], [6.372, 1.111, 22.069], [9.873, 7.8, 23.595], [6.505, 0.928, 20.011], [2.951, 6.107, 19.997], [4.621, 4.946, 21.588], [1.138, 10.344, 19.408], [8.123, 10.197, 21.583], [10.019, 7.611, 18.266], [4.621, 10.196, 21.586], [7.757, 3.477, 18.343], [2.871, 10.242, 23.544], [2.872, 1.111, 22.07], [1.123, 7.475, 21.78], [9.873, 1.112, 22.068], [6.373, 2.551, 23.594], [6.372, 4.992, 23.546], [6.445, 9.277, 16.085], [9.851, 6.302, 19.938], [8.123, 3.696, 23.17], [4.623, 2.224, 21.78], [0.934, 1.31, 17.966], [4.623, 7.473, 21.783], [8.121, 4.947, 21.586], [2.87, 4.991, 23.546], [7.933, 4.218, 16.306], [9.873, 6.361, 22.07], [7.9, 9.931, 19.455], [3.815, 7.96, 17.174], [2.544, 3.982, 16.202], [9.548, 2.193, 18.322], [4.415, 4.306, 19.492], [9.872, 4.99, 23.543], [2.794, 1.031, 19.967], [6.902, 0.827, 16.116], [6.374, 10.242, 23.543], [1.149, 5.021, 19.521], [8.191, 5.04, 19.445], [4.623, 3.696, 23.171], [8.491, 5.833, 17.59], [5.159, 0.732, 14.945], [4.645, 7.457, 19.23], [0.863, 5.982, 17.802], [5.54, 9.036, 11.76], [8.161, 0.65, 17.776], [3.427, 6.116, 11.919], [5.025, 9.531, 13.156], [2.513, 3.711, 19.035], [9.363, 4.948, 14.638], [2.909, 2.229, 17.492], [3.594, 5.991, 16.208], [5.84, 6.103, 13.522], [2.739, 8.799, 17.877], [8.152, 0.839, 14.624], [7.603, 7.54, 16.382], [1.204, 8.892, 17.597], [6.868, 5.718, 15.368], [0.65, 4.869, 15.946]]}, "run_times": ["melt and quench of 2 cells with the learned potential PET-MAD, 64 runs (163 atoms): 3,358 to 9,322 s each on 4 vCPUs (AMD EPYC).", "r²SCAN relaxation in VASP, 128 runs (163 atoms): 1,114 to 22,033 s each on 16 vCPUs (AMD EPYC, Intel Xeon).", "HSE06 single point in VASP, 4 runs (163 atoms): 1,211 to 2,397 s each on 16 vCPUs (AMD EPYC, Intel Xeon)."]}